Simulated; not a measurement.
{"formula": "RuZnGe4", "space_group": "I4/mcm", "property": "optical response and colour of a metal", "method": {"name": "r²SCAN", "program": "dft", "known_error": "In our tests on 21 metals, its reflectance near 633 nm missed the measured one by 4 percentage points in the median, but by 19 to 28 in copper, TiN and AuAl₂, and in an earlier test by 38 in VN."}, "notes": ["The spectrum is that of independent particles, without local fields or spin–orbit coupling. The free electrons' damping isn't calculated, but taken as 0.1 eV. The transitions between bands are smeared by 0.1 eV, and their lifetimes, which would smooth peaks and dips, are left out.", "A reflectance is a flat surface's at normal incidence, and the colour is that of its mirror reflection in daylight. They and ε are means over polarisations. The film is free-standing and has that mean ε, and the sunlight is AM1.5G. The sphere is far smaller than the wavelength, and a value for a range is a mean over photon energy.", "The lowest plasmon is taken as the first energy at which ε₁ rises through zero with an ε₂ under 2, or under 5 if that zero is sharp. The strongest peak of energy loss can lie far higher. Over 8 eV ε₁ often grazes zero, so the plasmon can be many eV wide, and another zero could have counted. Its energy hasn't been tested against measurement."], "structure": {"cell": {"a": 6.2, "c": 10.139}, "sites": [["Ru", "4a", 0, 0, 0.25], ["Zn", "4c", 0, 0, 0], ["Ge", "16l", 0.1465, 0.6465, 0.1373]], "relaxed_in": "r²SCAN", "starting_structure": "a calculated one from the Alexandria database"}, "values": {"unscreened_plasma_energy_of_free_electrons_eV": 2.86, "least_unscreened_plasma_energy_over_polarisations_eV": 1.73, "polarisation_of_plasmon_and_onset": "along c", "lowest_plasmon_eV": 17.89, "interband_onset_eV": null, "reflectance_percent": {"450 nm": 57, "550 nm": 56, "633 nm": 58, "650 nm": 59}, "permittivity_at_633_nm": {"ε1": 10, "ε2": 31}, "interband_ε2": {"0.5 eV": 14, "0.75 eV": 17, "1 eV": 17, "1.25 eV": 22, "1.5 eV": 34, "2 eV": 29, "3 eV": 26, "5 eV": 15}, "colour_CIELAB": {"L*": 80, "a*": 1, "b*": -1, "C*": 1}, "sunlight_absorbed_by_an_opaque_piece_percent": 44, "daylight_through_a_10_nm_film_percent": 15, "width_of_hyperbolic_range_eV": 0.01, "absorption_of_a_small_sphere_in_water_um2_per_um3": {"400 to 700 nm": 7.7, "700 to 1350 nm": 1.7}, "mean_interband_ε2_from_800_to_2500_nm": 21}, "ground_state": {"method": "r²SCAN", "program": "dft", "energy_above_hull_meV_per_atom": 92, "magnetic_order": "none"}, "notes_on_the_results": {"notes": ["The free electrons' plasma energy is 2.86 eV (1.7 across c and 4.3 along c). The plasmon is given for light polarised along c, where the crystal conducts best. That polarisation's ε₁ first rises through zero at 0.58 eV, but with an ε₂ of 41 that is too damped to count as a plasmon. The lowest zero that is sharp, or has little loss, is the plasmon at 17.89 eV.", "Up to 8 eV, the mean ε₂ of the transitions between bands has a local peak of 37 at 1.6 eV. For light polarised along c, the ε₂ of the transitions between bands is already over 1 at 0.3 eV, the lowest energy that is looked at, so no onset is given. A clear window, in which it stays under 1 just above the plasmon, is looked for only where the plasmon lies under 5 eV.", "At 633 nm, by axis, ε is 19 + 28i across c and −6.9 + 38i along c. Depending on the polarisation, it reflects 54% across c and 66% along c, a contrast of 12 points.", "The absorption of a small sphere of it in water has no strong, clear peak between 0.5 and 5 eV, but rises to 31 μm² per μm³ by 5 eV. The sphere's plasmon needs ε₁ near −3.5 and a small ε₂.", "From 1.61 eV to 3.29 eV, ε₁ is negative for one polarisation and positive for another, and that is the widest of several such stretches. But to count as hyperbolic it has to be larger in size than ε₂ in both, and no such range is 0.05 eV wide. Within that stretch it comes nearest at 2.60 eV, where ε is 17 + 31i across c and −6.4 + 22i along c."]}, "run_times": {"this_property": ["r²SCAN single point with independent-particle optics (12 atoms, 7×7×7 k-mesh, 154 bands, k·p interpolation between the k-points): 2.8 min on 4 vCPUs (Intel Xeon)."]}}